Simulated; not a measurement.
{"series": "exchange with a surface group, as the face changes (reaction: GeH₄(g) + H* → GeH₃* + H₂(g); crystal: Si; cover of the other sites: H)", "what_changes": "the face", "about": "These values are gathered from the members' own records, and the series may have further members that aren't given here. A pair of members is compared in the methods that have both. The methods disagree on it if two put it in opposite orders, each by more than any stated margin, and it's otherwise too close to tell if one is within that margin. Signs are counted likewise. A percentage is null where the mean size is within the margin. Agreement between methods doesn't show that they're right.", "quantities": [{"quantity": "the barrier from the lowest earlier minimum on the surface to the saddle, in eV", "methods_and_checks": [{"for": ["(001)-2×1 with rebonded SB steps, at a surface Si atom that is rebonded to a step", "(001)-2×1 with unrebonded SB steps, at a surface Si atom at a step's edge", "(001)-2×1, at a surface Si atom", "(110), at a surface Si atom"], "about": "Plane-wave PAW DFT on slabs in the DFT code, with no zero-point terms. A learned potential proposed the structures, r²SCAN+rVV10 converged them, and any other method is a single point on those. This sort of step hasn't been checked against measurements. Where 17 of our saddles' energies from the gas were set against experiments, mostly for small molecules on silicon and metals, r²SCAN+rVV10 was off by 0.38 eV on average (70% of their mean size), and too low in 16. On the same structures the error was 0.30 eV (55%) in rev-vdW-DF2, 0.28 eV (51%) in RPBE. RPBE has no dispersion term, so can put a state that dispersion binds, as it does a large adsorbed molecule, far too high. The methods' agreement is therefore also counted without it. A value “on a cluster” is a hybrid's on the slab, corrected to the named method on a cluster that is cut from it, and so isn't independent of that hybrid's."}, {"for": ["(111), at a surface Si atom"], "about": "Plane-wave PAW DFT on slabs in the DFT code, with no zero-point terms. A learned potential proposed the structures, r²SCAN+rVV10 converged them, and any other method is a single point on those. This sort of step hasn't been checked against measurements. Where 17 of our saddles' energies from the gas were set against experiments, mostly for small molecules on silicon and metals, r²SCAN+rVV10 was off by 0.38 eV on average (70% of their mean size), and too low in 16. On the same structures the error was 0.30 eV (55%) in rev-vdW-DF2, 0.28 eV (51%) in RPBE. RPBE has no dispersion term, so can put a state that dispersion binds, as it does a large adsorbed molecule, far too high. The methods' agreement is therefore also counted without it."}], "members": [{"member": "(001)-2×1 with rebonded SB steps, at a surface Si atom that is rebonded to a step", "r²SCAN+rVV10": 2.03, "CCSD(T) on a cluster": 2.17, "HSE06-D3(BJ)": 2.08, "rev-vdW-DF2": 1.9, "RPBE": 1.99, "ωB97M-V": 2.19}, {"member": "(001)-2×1 with unrebonded SB steps, at a surface Si atom at a step's edge", "note": "Only a part of the step has a saddle."}, {"member": "(001)-2×1, at a surface Si atom", "r²SCAN+rVV10": 2.08, "CCSD(T) on a cluster": 2.24, "HSE06-D3(BJ)": 2.16, "rev-vdW-DF2": 1.94, "RPBE": 1.99, "ωB97M-V": 2.27}, {"member": "(110), at a surface Si atom", "r²SCAN+rVV10": 2.07, "CCSD(T) on a cluster": 2.22, "HSE06-D3(BJ)": 2.15, "rev-vdW-DF2": 1.93, "RPBE": 1.99, "ωB97M-V": 2.24}, {"member": "(111), at a surface Si atom", "note": "Only a part of the step has a saddle."}], "agreement": {"margin": 0.03, "all methods but CCSD(T) on a cluster and RPBE": {"on_each_member's_sign": {"agree": 3, "disagree": 0}, "on_each_pair's_order": {"agree": 1, "disagree": 0, "too_close_to_tell": 2}}, "all methods": {"on_each_member's_sign": {"agree": 3, "disagree": 0}, "on_each_pair's_order": {"agree": 0, "disagree": 0, "too_close_to_tell": 3}}, "HSE06-D3(BJ) against r²SCAN+rVV10": {"on_each_member's_sign": {"agree": 3, "disagree": 0}, "on_each_pair's_order": {"agree": 2, "disagree": 0, "too_close_to_tell": 1}, "mean_difference": 0.07, "mean_absolute_difference_as_percent_of_the_mean_size": 3.4, "mean_absolute_difference_in_changes_between_members_as_percent_of_their_mean_size": 60.0}, "rev-vdW-DF2 against r²SCAN+rVV10": {"on_each_member's_sign": {"agree": 3, "disagree": 0}, "on_each_pair's_order": {"agree": 1, "disagree": 0, "too_close_to_tell": 2}, "mean_difference": -0.137, "mean_absolute_difference_as_percent_of_the_mean_size": 6.6, "mean_absolute_difference_in_changes_between_members_as_percent_of_their_mean_size": 20.0}, "ωB97M-V against r²SCAN+rVV10": {"on_each_member's_sign": {"agree": 3, "disagree": 0}, "on_each_pair's_order": {"agree": 2, "disagree": 0, "too_close_to_tell": 1}, "mean_difference": 0.173, "mean_absolute_difference_as_percent_of_the_mean_size": 8.4, "mean_absolute_difference_in_changes_between_members_as_percent_of_their_mean_size": 60.0}, "CCSD(T) on a cluster against r²SCAN+rVV10": {"on_each_member's_sign": {"agree": 3, "disagree": 0}, "on_each_pair's_order": {"agree": 2, "disagree": 0, "too_close_to_tell": 1}, "mean_difference": 0.15, "mean_absolute_difference_as_percent_of_the_mean_size": 7.3, "mean_absolute_difference_in_changes_between_members_as_percent_of_their_mean_size": 40.0}, "RPBE against r²SCAN+rVV10": {"on_each_member's_sign": {"agree": 3, "disagree": 0}, "on_each_pair's_order": {"agree": 0, "disagree": 0, "too_close_to_tell": 3}, "mean_difference": -0.07, "mean_absolute_difference_as_percent_of_the_mean_size": 3.4, "mean_absolute_difference_in_changes_between_members_as_percent_of_their_mean_size": 100.0}}}, {"quantity": "the largest rise on the whole way from the reactants to the products, any desorption included, in eV", "methods_and_checks": [{"for": ["(001)-2×1 with rebonded SB steps, at a surface Si atom that is rebonded to a step", "(001)-2×1 with unrebonded SB steps, at a surface Si atom at a step's edge", "(001)-2×1, at a surface Si atom", "(110), at a surface Si atom"], "about": "Plane-wave PAW DFT on slabs in the DFT code, with no zero-point terms. A learned potential proposed the structures, r²SCAN+rVV10 converged them, and any other method is a single point on those. This sort of step hasn't been checked against measurements. Where 17 of our saddles' energies from the gas were set against experiments, mostly for small molecules on silicon and metals, r²SCAN+rVV10 was off by 0.38 eV on average (70% of their mean size), and too low in 16. On the same structures the error was 0.30 eV (55%) in rev-vdW-DF2, 0.28 eV (51%) in RPBE. RPBE has no dispersion term, so can put a state that dispersion binds, as it does a large adsorbed molecule, far too high. The methods' agreement is therefore also counted without it. A value “on a cluster” is a hybrid's on the slab, corrected to the named method on a cluster that is cut from it, and so isn't independent of that hybrid's."}, {"for": ["(111), at a surface Si atom"], "about": "Plane-wave PAW DFT on slabs in the DFT code, with no zero-point terms. A learned potential proposed the structures, r²SCAN+rVV10 converged them, and any other method is a single point on those. This sort of step hasn't been checked against measurements. Where 17 of our saddles' energies from the gas were set against experiments, mostly for small molecules on silicon and metals, r²SCAN+rVV10 was off by 0.38 eV on average (70% of their mean size), and too low in 16. On the same structures the error was 0.30 eV (55%) in rev-vdW-DF2, 0.28 eV (51%) in RPBE. RPBE has no dispersion term, so can put a state that dispersion binds, as it does a large adsorbed molecule, far too high. The methods' agreement is therefore also counted without it."}], "members": [{"member": "(001)-2×1 with rebonded SB steps, at a surface Si atom that is rebonded to a step", "r²SCAN+rVV10": 2.03, "CCSD(T) on a cluster": 2.17, "HSE06-D3(BJ)": 2.08, "rev-vdW-DF2": 1.9, "RPBE": 2.12, "ωB97M-V": 2.19}, {"member": "(001)-2×1 with unrebonded SB steps, at a surface Si atom at a step's edge", "note": "Its own record lists a doubt. One of its bonds parts where no saddle was located, so its value may be too low.", "r²SCAN+rVV10": 2.07, "CCSD(T) on a cluster": 2.22, "HSE06-D3(BJ)": 2.15, "rev-vdW-DF2": 1.93, "RPBE": 2.15, "ωB97M-V": 2.25}, {"member": "(001)-2×1, at a surface Si atom", "r²SCAN+rVV10": 2.08, "CCSD(T) on a cluster": 2.24, "HSE06-D3(BJ)": 2.16, "rev-vdW-DF2": 1.94, "RPBE": 2.17, "ωB97M-V": 2.27}, {"member": "(110), at a surface Si atom", "r²SCAN+rVV10": 2.07, "CCSD(T) on a cluster": 2.22, "HSE06-D3(BJ)": 2.15, "rev-vdW-DF2": 1.93, "RPBE": 2.07, "ωB97M-V": 2.24}, {"member": "(111), at a surface Si atom", "note": "Its own record lists a doubt. One of its bonds parts where no saddle was located, so its value may be too low.", "r²SCAN+rVV10": 2.08, "HSE06-D3(BJ)": 2.16, "rev-vdW-DF2": 1.93, "RPBE": 2.07, "ωB97M-V": 2.26}], "agreement": {"margin": 0.03, "all methods but CCSD(T) on a cluster and RPBE": {"on_each_member's_sign": {"agree": 5, "disagree": 0}, "on_each_pair's_order": {"agree": 1, "disagree": 0, "too_close_to_tell": 9}}, "all methods": {"on_each_member's_sign": {"agree": 5, "disagree": 0}, "on_each_pair's_order": {"agree": 1, "disagree": 2, "too_close_to_tell": 7}}, "HSE06-D3(BJ) against r²SCAN+rVV10": {"on_each_member's_sign": {"agree": 5, "disagree": 0}, "on_each_pair's_order": {"agree": 4, "disagree": 0, "too_close_to_tell": 6}, "mean_difference": 0.074, "mean_absolute_difference_as_percent_of_the_mean_size": 3.6, "mean_absolute_difference_in_changes_between_members_as_percent_of_their_mean_size": null}, "rev-vdW-DF2 against r²SCAN+rVV10": {"on_each_member's_sign": {"agree": 5, "disagree": 0}, "on_each_pair's_order": {"agree": 1, "disagree": 0, "too_close_to_tell": 9}, "mean_difference": -0.14, "mean_absolute_difference_as_percent_of_the_mean_size": 6.8, "mean_absolute_difference_in_changes_between_members_as_percent_of_their_mean_size": null}, "ωB97M-V against r²SCAN+rVV10": {"on_each_member's_sign": {"agree": 5, "disagree": 0}, "on_each_pair's_order": {"agree": 4, "disagree": 0, "too_close_to_tell": 6}, "mean_difference": 0.176, "mean_absolute_difference_as_percent_of_the_mean_size": 8.5, "mean_absolute_difference_in_changes_between_members_as_percent_of_their_mean_size": null}, "RPBE against r²SCAN+rVV10": {"on_each_member's_sign": {"agree": 5, "disagree": 0}, "on_each_pair's_order": {"agree": 1, "disagree": 2, "too_close_to_tell": 7}, "mean_difference": 0.05, "mean_absolute_difference_as_percent_of_the_mean_size": 2.6, "mean_absolute_difference_in_changes_between_members_as_percent_of_their_mean_size": null}, "CCSD(T) on a cluster against r²SCAN+rVV10": {"on_each_member's_sign": {"agree": 4, "disagree": 0}, "on_each_pair's_order": {"agree": 3, "disagree": 0, "too_close_to_tell": 3}, "mean_difference": 0.15, "mean_absolute_difference_as_percent_of_the_mean_size": 7.3, "mean_absolute_difference_in_changes_between_members_as_percent_of_their_mean_size": null}}}, {"quantity": "the saddle's energy from the gas, in eV", "methods_and_checks": [{"for": ["(001)-2×1 with rebonded SB steps, at a surface Si atom that is rebonded to a step", "(001)-2×1 with unrebonded SB steps, at a surface Si atom at a step's edge", "(001)-2×1, at a surface Si atom", "(110), at a surface Si atom"], "about": "Plane-wave PAW DFT on slabs in the DFT code, with no zero-point terms. A learned potential proposed the structures, r²SCAN+rVV10 converged them, and any other method is a single point on those. This sort of step hasn't been checked against measurements. Where 17 of our saddles' energies from the gas were set against experiments, mostly for small molecules on silicon and metals, r²SCAN+rVV10 was off by 0.38 eV on average (70% of their mean size), and too low in 16. On the same structures the error was 0.30 eV (55%) in rev-vdW-DF2, 0.28 eV (51%) in RPBE. RPBE has no dispersion term, so can put a state that dispersion binds, as it does a large adsorbed molecule, far too high. The methods' agreement is therefore also counted without it. A value “on a cluster” is a hybrid's on the slab, corrected to the named method on a cluster that is cut from it, and so isn't independent of that hybrid's."}, {"for": ["(111), at a surface Si atom"], "about": "Plane-wave PAW DFT on slabs in the DFT code, with no zero-point terms. A learned potential proposed the structures, r²SCAN+rVV10 converged them, and any other method is a single point on those. This sort of step hasn't been checked against measurements. Where 17 of our saddles' energies from the gas were set against experiments, mostly for small molecules on silicon and metals, r²SCAN+rVV10 was off by 0.38 eV on average (70% of their mean size), and too low in 16. On the same structures the error was 0.30 eV (55%) in rev-vdW-DF2, 0.28 eV (51%) in RPBE. RPBE has no dispersion term, so can put a state that dispersion binds, as it does a large adsorbed molecule, far too high. The methods' agreement is therefore also counted without it."}], "members": [{"member": "(001)-2×1 with rebonded SB steps, at a surface Si atom that is rebonded to a step", "r²SCAN+rVV10": 1.82, "CCSD(T) on a cluster": 1.9, "HSE06-D3(BJ)": 1.79, "rev-vdW-DF2": 1.69, "RPBE": 2.12, "ωB97M-V": 1.91}, {"member": "(001)-2×1 with unrebonded SB steps, at a surface Si atom at a step's edge", "note": "Only a part of the step has a saddle."}, {"member": "(001)-2×1, at a surface Si atom", "r²SCAN+rVV10": 1.89, "CCSD(T) on a cluster": 1.98, "HSE06-D3(BJ)": 1.86, "rev-vdW-DF2": 1.74, "RPBE": 2.17, "ωB97M-V": 2.0}, {"member": "(110), at a surface Si atom", "r²SCAN+rVV10": 1.92, "CCSD(T) on a cluster": 2.03, "HSE06-D3(BJ)": 1.93, "rev-vdW-DF2": 1.78, "RPBE": 2.07, "ωB97M-V": 2.05}, {"member": "(111), at a surface Si atom", "note": "Only a part of the step has a saddle."}], "agreement": {"margin": 0.03, "all methods but CCSD(T) on a cluster and RPBE": {"on_each_member's_sign": {"agree": 3, "disagree": 0}, "on_each_pair's_order": {"agree": 2, "disagree": 0, "too_close_to_tell": 1}}, "all methods": {"on_each_member's_sign": {"agree": 3, "disagree": 0}, "on_each_pair's_order": {"agree": 1, "disagree": 2}}, "HSE06-D3(BJ) against r²SCAN+rVV10": {"on_each_member's_sign": {"agree": 3, "disagree": 0}, "on_each_pair's_order": {"agree": 2, "disagree": 0, "too_close_to_tell": 1}, "mean_difference": -0.0167, "mean_absolute_difference_as_percent_of_the_mean_size": 1.2, "mean_absolute_difference_in_changes_between_members_as_percent_of_their_mean_size": 40.0}, "rev-vdW-DF2 against r²SCAN+rVV10": {"on_each_member's_sign": {"agree": 3, "disagree": 0}, "on_each_pair's_order": {"agree": 2, "disagree": 0, "too_close_to_tell": 1}, "mean_difference": -0.14, "mean_absolute_difference_as_percent_of_the_mean_size": 7.5, "mean_absolute_difference_in_changes_between_members_as_percent_of_their_mean_size": 20.0}, "ωB97M-V against r²SCAN+rVV10": {"on_each_member's_sign": {"agree": 3, "disagree": 0}, "on_each_pair's_order": {"agree": 2, "disagree": 0, "too_close_to_tell": 1}, "mean_difference": 0.11, "mean_absolute_difference_as_percent_of_the_mean_size": 5.9, "mean_absolute_difference_in_changes_between_members_as_percent_of_their_mean_size": 40.0}, "CCSD(T) on a cluster against r²SCAN+rVV10": {"on_each_member's_sign": {"agree": 3, "disagree": 0}, "on_each_pair's_order": {"agree": 2, "disagree": 0, "too_close_to_tell": 1}, "mean_difference": 0.0933, "mean_absolute_difference_as_percent_of_the_mean_size": 5.0, "mean_absolute_difference_in_changes_between_members_as_percent_of_their_mean_size": 30.0}, "RPBE against r²SCAN+rVV10": {"on_each_member's_sign": {"agree": 3, "disagree": 0}, "on_each_pair's_order": {"agree": 1, "disagree": 1, "too_close_to_tell": 1}, "mean_difference": 0.243, "mean_absolute_difference_as_percent_of_the_mean_size": 13.0, "mean_absolute_difference_in_changes_between_members_as_percent_of_their_mean_size": 150.0}}}, {"quantity": "the adsorption energy, in eV", "methods_and_checks": [{"for": ["(001)-2×1 with rebonded SB steps, at a surface Si atom that is rebonded to a step", "(001)-2×1 with unrebonded SB steps, at a surface Si atom at a step's edge", "(001)-2×1, at a surface Si atom", "(110), at a surface Si atom"], "about": "Plane-wave PAW DFT on slabs in the DFT code, with no zero-point terms. A learned potential proposed the structures, r²SCAN+rVV10 converged them, and any other method is a single point on those. This sort of step hasn't been checked against measurements. Where 17 of our saddles' energies from the gas were set against experiments, mostly for small molecules on silicon and metals, r²SCAN+rVV10 was off by 0.38 eV on average (70% of their mean size), and too low in 16. On the same structures the error was 0.30 eV (55%) in rev-vdW-DF2, 0.28 eV (51%) in RPBE. RPBE has no dispersion term, so can put a state that dispersion binds, as it does a large adsorbed molecule, far too high. The methods' agreement is therefore also counted without it. A value “on a cluster” is a hybrid's on the slab, corrected to the named method on a cluster that is cut from it, and so isn't independent of that hybrid's."}, {"for": ["(111), at a surface Si atom"], "about": "Plane-wave PAW DFT on slabs in the DFT code, with no zero-point terms. A learned potential proposed the structures, r²SCAN+rVV10 converged them, and any other method is a single point on those. This sort of step hasn't been checked against measurements. Where 17 of our saddles' energies from the gas were set against experiments, mostly for small molecules on silicon and metals, r²SCAN+rVV10 was off by 0.38 eV on average (70% of their mean size), and too low in 16. On the same structures the error was 0.30 eV (55%) in rev-vdW-DF2, 0.28 eV (51%) in RPBE. RPBE has no dispersion term, so can put a state that dispersion binds, as it does a large adsorbed molecule, far too high. The methods' agreement is therefore also counted without it."}], "members": [{"member": "(001)-2×1 with rebonded SB steps, at a surface Si atom that is rebonded to a step", "r²SCAN+rVV10": -0.21, "CCSD(T) on a cluster": -0.27, "HSE06-D3(BJ)": -0.29, "rev-vdW-DF2": -0.2, "RPBE": 0.13, "ωB97M-V": -0.28}, {"member": "(001)-2×1 with unrebonded SB steps, at a surface Si atom at a step's edge", "note": "Its own record lists a doubt.", "r²SCAN+rVV10": -0.2, "CCSD(T) on a cluster": -0.26, "HSE06-D3(BJ)": -0.3, "rev-vdW-DF2": -0.2, "RPBE": 0.18, "ωB97M-V": -0.28}, {"member": "(001)-2×1, at a surface Si atom", "r²SCAN+rVV10": -0.19, "CCSD(T) on a cluster": -0.26, "HSE06-D3(BJ)": -0.3, "rev-vdW-DF2": -0.19, "RPBE": 0.18, "ωB97M-V": -0.27}, {"member": "(110), at a surface Si atom", "r²SCAN+rVV10": -0.15, "CCSD(T) on a cluster": -0.18, "HSE06-D3(BJ)": -0.22, "rev-vdW-DF2": -0.15, "RPBE": 0.09, "ωB97M-V": -0.19}, {"member": "(111), at a surface Si atom", "note": "Its own record lists a doubt.", "r²SCAN+rVV10": -0.12, "HSE06-D3(BJ)": -0.22, "rev-vdW-DF2": -0.14, "RPBE": 0.09, "ωB97M-V": -0.17}], "agreement": {"margin": 0.03, "all methods but CCSD(T) on a cluster and RPBE": {"on_each_member's_sign": {"agree": 5, "disagree": 0}, "on_each_pair's_order": {"agree": 6, "disagree": 0, "too_close_to_tell": 4}}, "all methods": {"on_each_member's_sign": {"agree": 0, "disagree": 5}, "on_each_pair's_order": {"agree": 0, "disagree": 6, "too_close_to_tell": 4}}, "HSE06-D3(BJ) against r²SCAN+rVV10": {"on_each_member's_sign": {"agree": 5, "disagree": 0}, "on_each_pair's_order": {"agree": 6, "disagree": 0, "too_close_to_tell": 4}, "mean_difference": -0.092, "mean_absolute_difference_as_percent_of_the_mean_size": 52.9, "mean_absolute_difference_in_changes_between_members_as_percent_of_their_mean_size": 43.5}, "rev-vdW-DF2 against r²SCAN+rVV10": {"on_each_member's_sign": {"agree": 5, "disagree": 0}, "on_each_pair's_order": {"agree": 6, "disagree": 0, "too_close_to_tell": 4}, "mean_difference": -0.002, "mean_absolute_difference_as_percent_of_the_mean_size": 3.4, "mean_absolute_difference_in_changes_between_members_as_percent_of_their_mean_size": 26.1}, "ωB97M-V against r²SCAN+rVV10": {"on_each_member's_sign": {"agree": 5, "disagree": 0}, "on_each_pair's_order": {"agree": 6, "disagree": 0, "too_close_to_tell": 4}, "mean_difference": -0.064, "mean_absolute_difference_as_percent_of_the_mean_size": 36.8, "mean_absolute_difference_in_changes_between_members_as_percent_of_their_mean_size": 47.8}, "RPBE against r²SCAN+rVV10": {"on_each_member's_sign": {"agree": 0, "disagree": 5}, "on_each_pair's_order": {"agree": 0, "disagree": 6, "too_close_to_tell": 4}, "mean_difference": 0.308, "mean_absolute_difference_as_percent_of_the_mean_size": 177.0, "mean_absolute_difference_in_changes_between_members_as_percent_of_their_mean_size": 204.3}, "CCSD(T) on a cluster against r²SCAN+rVV10": {"on_each_member's_sign": {"agree": 4, "disagree": 0}, "on_each_pair's_order": {"agree": 3, "disagree": 0, "too_close_to_tell": 3}, "mean_difference": -0.055, "mean_absolute_difference_as_percent_of_the_mean_size": 29.3, "mean_absolute_difference_in_changes_between_members_as_percent_of_their_mean_size": 63.2}}}, {"quantity": "the reaction energy, in eV", "methods_and_checks": [{"for": ["(001)-2×1 with rebonded SB steps, at a surface Si atom that is rebonded to a step", "(001)-2×1 with unrebonded SB steps, at a surface Si atom at a step's edge", "(001)-2×1, at a surface Si atom", "(110), at a surface Si atom"], "about": "Plane-wave PAW DFT on slabs in the DFT code, with no zero-point terms. A learned potential proposed the structures, r²SCAN+rVV10 converged them, and any other method is a single point on those. This sort of step hasn't been checked against measurements. Where 17 of our saddles' energies from the gas were set against experiments, mostly for small molecules on silicon and metals, r²SCAN+rVV10 was off by 0.38 eV on average (70% of their mean size), and too low in 16. On the same structures the error was 0.30 eV (55%) in rev-vdW-DF2, 0.28 eV (51%) in RPBE. RPBE has no dispersion term, so can put a state that dispersion binds, as it does a large adsorbed molecule, far too high. The methods' agreement is therefore also counted without it. A value “on a cluster” is a hybrid's on the slab, corrected to the named method on a cluster that is cut from it, and so isn't independent of that hybrid's."}, {"for": ["(111), at a surface Si atom"], "about": "Plane-wave PAW DFT on slabs in the DFT code, with no zero-point terms. A learned potential proposed the structures, r²SCAN+rVV10 converged them, and any other method is a single point on those. This sort of step hasn't been checked against measurements. Where 17 of our saddles' energies from the gas were set against experiments, mostly for small molecules on silicon and metals, r²SCAN+rVV10 was off by 0.38 eV on average (70% of their mean size), and too low in 16. On the same structures the error was 0.30 eV (55%) in rev-vdW-DF2, 0.28 eV (51%) in RPBE. RPBE has no dispersion term, so can put a state that dispersion binds, as it does a large adsorbed molecule, far too high. The methods' agreement is therefore also counted without it."}], "members": [{"member": "(001)-2×1 with rebonded SB steps, at a surface Si atom that is rebonded to a step", "r²SCAN+rVV10": -0.29, "CCSD(T) on a cluster": -0.28, "HSE06-D3(BJ)": -0.4, "rev-vdW-DF2": -0.34, "RPBE": -0.1, "ωB97M-V": -0.24}, {"member": "(001)-2×1 with unrebonded SB steps, at a surface Si atom at a step's edge", "note": "Its own record lists a doubt.", "r²SCAN+rVV10": -0.14, "CCSD(T) on a cluster": -0.16, "HSE06-D3(BJ)": -0.27, "rev-vdW-DF2": -0.16, "RPBE": 0.24, "ωB97M-V": -0.13}, {"member": "(001)-2×1, at a surface Si atom", "r²SCAN+rVV10": -0.3, "CCSD(T) on a cluster": -0.29, "HSE06-D3(BJ)": -0.41, "rev-vdW-DF2": -0.34, "RPBE": -0.09, "ωB97M-V": -0.25}, {"member": "(110), at a surface Si atom", "r²SCAN+rVV10": -0.22, "CCSD(T) on a cluster": -0.22, "HSE06-D3(BJ)": -0.33, "rev-vdW-DF2": -0.25, "RPBE": 0.09, "ωB97M-V": -0.18}, {"member": "(111), at a surface Si atom", "note": "Its own record lists a doubt.", "r²SCAN+rVV10": -0.32, "HSE06-D3(BJ)": -0.44, "rev-vdW-DF2": -0.36, "RPBE": -0.06, "ωB97M-V": -0.29}], "agreement": {"margin": 0.03, "all methods but CCSD(T) on a cluster and RPBE": {"on_each_member's_sign": {"agree": 5, "disagree": 0}, "on_each_pair's_order": {"agree": 7, "disagree": 0, "too_close_to_tell": 3}}, "all methods": {"on_each_member's_sign": {"agree": 3, "disagree": 2}, "on_each_pair's_order": {"agree": 7, "disagree": 1, "too_close_to_tell": 2}}, "HSE06-D3(BJ) against r²SCAN+rVV10": {"on_each_member's_sign": {"agree": 5, "disagree": 0}, "on_each_pair's_order": {"agree": 7, "disagree": 0, "too_close_to_tell": 3}, "mean_difference": -0.116, "mean_absolute_difference_as_percent_of_the_mean_size": 45.7, "mean_absolute_difference_in_changes_between_members_as_percent_of_their_mean_size": 11.4}, "rev-vdW-DF2 against r²SCAN+rVV10": {"on_each_member's_sign": {"agree": 5, "disagree": 0}, "on_each_pair's_order": {"agree": 7, "disagree": 0, "too_close_to_tell": 3}, "mean_difference": -0.036, "mean_absolute_difference_as_percent_of_the_mean_size": 14.2, "mean_absolute_difference_in_changes_between_members_as_percent_of_their_mean_size": 15.9}, "ωB97M-V against r²SCAN+rVV10": {"on_each_member's_sign": {"agree": 5, "disagree": 0}, "on_each_pair's_order": {"agree": 7, "disagree": 0, "too_close_to_tell": 3}, "mean_difference": 0.036, "mean_absolute_difference_as_percent_of_the_mean_size": 14.2, "mean_absolute_difference_in_changes_between_members_as_percent_of_their_mean_size": 22.7}, "RPBE against r²SCAN+rVV10": {"on_each_member's_sign": {"agree": 3, "disagree": 2}, "on_each_pair's_order": {"agree": 7, "disagree": 0, "too_close_to_tell": 3}, "mean_difference": 0.27, "mean_absolute_difference_as_percent_of_the_mean_size": 106.3, "mean_absolute_difference_in_changes_between_members_as_percent_of_their_mean_size": 109.1}, "CCSD(T) on a cluster against r²SCAN+rVV10": {"on_each_member's_sign": {"agree": 4, "disagree": 0}, "on_each_pair's_order": {"agree": 5, "disagree": 0, "too_close_to_tell": 1}, "mean_difference": 0.0, "mean_absolute_difference_as_percent_of_the_mean_size": 4.2, "mean_absolute_difference_in_changes_between_members_as_percent_of_their_mean_size": 18.2}}}]}